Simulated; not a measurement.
{"formula": "Y2CoNi3P4", "space_group": "P-4m2", "property": "magnetocrystalline anisotropy and orbital moments", "method": {"name": "r²SCAN with spin–orbit coupling, in the projected form, by second variation, summed by tetrahedra", "program": "dft", "known_error": "On 20 ferromagnetic metals in our tests, given their measured structures and orders, it had the measured easy direction for 16 and the anisotropy constant within a factor of two for 10, but another order can reverse its sign. r²SCAN has no unique form for spins that can tilt. On 60 random magnets with small cells, in the DFT code but with smearing, older PAW data and coarser k-meshes, the spin–orbit part in its multicollinear form, which we trust less, differed from the projected form's by a median of 21%, and had the other sign for 6. In the projected form, second variation came within 10% of self-consistent runs for 56 of the 58 of those that had both."}, "notes": ["The anisotropy is for 0 K, and includes the dipolar energy. We haven't tested the orbital moments against measurements.", "An element's sites are numbered as they come in the structure.", "The remaining notes are on the crystal's structure and ground state.", "r²SCAN puts the magnetic metals Cr, Fe and Co too low in energy beside many of their compounds, so one that has been made can seem unstable, most of all where that element is among its competing phases.", "r²SCAN can give a metal moments that are too large, or that the real one lacks, and can choose the wrong order."], "caution": "The crystal's structure or ground state is in some doubt; see the notes after the results.", "structure": {"cell": {"a": 3.941, "c": 9.112}, "sites": [["Y", "2g", 0, 0.5, 0.252], ["Co", "1a", 0, 0, 0], ["Ni", "1b", 0.5, 0.5, 0], ["Ni", "2g", 0, 0.5, 0.6168], ["P", "1c", 0.5, 0.5, 0.5], ["P", "1d", 0, 0, 0.5], ["P", "2g", 0, 0.5, 0.8668]], "relaxed_in": "r²SCAN", "starting_structure": "a calculated one from the Alexandria database"}, "values": {"anisotropy_constant_MJ_per_m3": 0.14, "anisotropy_energy_meV_per_magnetic_atom": 0.12, "easy_axis": "c", "direction_is_clear_of_the_k_point_error": true, "spin_magnetisation_T": 0.13, "orbital_moments_μB": {"spins along c": {"Y": -0.004, "Co": 0.052, "Ni1": 0.024, "Ni2": 0.001}, "spins along a": {"Y": -0.003, "Co": 0.036, "Ni1": 0.006, "Ni2": 0.003}}}, "ground_state": {"method": "r²SCAN", "program": "dft", "energy_above_hull_meV_per_atom": 40, "magnetic_order": "ferromagnetic", "kind_of_order_is_decided_in_this_method": false}, "notes_on_the_results": {"notes": ["Spin–orbit coupling is added to the collinear state by second variation. In r²SCAN the spin moments within atomic spheres are Co 1.27, Ni1 0.37, P3 0.03 μB. The magnetic atoms are taken to be those of Co.", "The easy axis is c. Spins at right angles to it, along a, cost 0.121 meV per magnetic atom more, so K = 0.137 MJ/m³, to within about 0.011 from the k-points and how they are summed.", "In meV per magnetic atom, the energy along a less that along c is made of +0.135 from spin–orbit coupling in second variation with smearing, +0.000 from removing the smearing and −0.014 from the dipolar fields between the atoms (without a sample's shape). Half the change in each element's spin–orbit energy is Y −0.004, Co +0.092, Ni +0.042, P +0.002. That splits what two elements cause together equally between them, and would add up to the first part if second order were exact.", "Orbital moments are means over a site's atoms, projected on orthogonalised (Löwdin) atomic orbitals, in second variation, and positive where parallel to the atom's spin.", "The anisotropy field 2|K|/M would be 2.72 T and the hardness 3.27, but no field, magnetic hardness or energy product is given as a value where μ₀M is under 0.2 T.", "The dipolar part is summed over the spin density of the run without spin–orbit coupling. It leaves out each atom's field on itself, taking an atom to be all the points that lie nearest to it. With touching spheres as the atoms, it would be −0.015 meV per magnetic atom, in place of −0.014.", "In its projected form, r²SCAN sees the spin density only along the direction that is being tested, so a tilt of the spins away from that direction has no exchange field.", "The finest k-mesh has 7,776 points. The directions' energies are summed on it by tetrahedra, which have no smearing but converge more slowly with the k-mesh. The density, the spin and orbital moments and the elements' shares have a Gaussian smearing of 0.1 eV. The PAW data and the cutoff, of 561 eV, are the defaults of the DFT code.", "The remaining notes are on the crystal's structure and ground state.", "The magnetic order is undecided, since the lowest states are too close to rank with confidence."]}, "run_times": {"this_property": ["r²SCAN single point (10 atoms, 288 k-points, spin-polarised): 29 s on 4 vCPUs (Intel Xeon).", "NumPy and SciPy, dipolar sum over the spin density: 6 s on 4 vCPUs (Intel Xeon).", "r²SCAN single point with force-theorem magnetic anisotropy, continued from the converged state, 2 runs (10 atoms, 288 k-points, spin-polarised): 3.4 min (2,304-point k-mesh for the non-self-consistent bands) and 7.8 min (7,776-point k-mesh for the non-self-consistent bands) on 4 vCPUs (Intel Xeon).", "Together these used 47 vCPU-minutes."]}}